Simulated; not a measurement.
{"formula": "La8RuIrPt2", "space_group": "P2/m", "property": "Mössbauer parameters", "of": {"nucleus": "99Ru"}, "method": {"name": "r²SCAN", "program": "dft", "known_error": "In our tests its isomer shifts missed 11 measured ones by 0.06 mm/s on average, of a range of 1.9."}, "notes": ["The parameters are for atoms at rest. Velocities are for the γ ray of 89.4 keV. The coupling is eQVzz, for the excited level's tabulated quadrupole moment Q of +231 mb (Stone, IAEA, INDC(NDS)-0833, 2021).", "The isomer shift is against Ru metal, from the density at the nucleus by a straight line that is fitted to the measured shifts of 11 sites. Four of those are complex ions, which we calculated in salts of our own choice. We haven't compared this nucleus's calculated couplings with measured ones.", "Spin–orbit coupling is left out, which can move the gradients at and beside Ir and Pt. In our tests it moved some heavy elements' by next to nothing, and Bi's in Bi₂Se₃ by over half.", "Where the asymmetry is near 1, the signs and Vzz's axis say little."], "structure": {"cell": {"a": 6.519, "b": 8.736, "c": 6.977, "beta": 92.38}, "sites": [["La", "2m", 0.3696, 0, 0.2495], ["La", "2n", 0.3718, 0.5, 0.251], ["La", "4o", 0.1331, 0.2464, 0.7741], ["Ru", "1a", 0, 0, 0], ["Ir", "1b", 0, 0.5, 0], ["Pt", "2l", 0.5, 0.25, 0.5]], "relaxed_in": "r²SCAN", "starting_structure": "a calculated one from the Alexandria database"}, "values": {"sites": {"Ru": {"isomer_shift_mm_per_s": 0.41, "quadrupole_coupling_mm_per_s": 0.57, "Vzz_1e21_V_per_m2": 7.3, "asymmetry": 0.89, "Vzz_axis": "along b"}}}, "ground_state": {"method": "r²SCAN", "program": "dft", "energy_above_hull_meV_per_atom": 46, "magnetic_order": "none"}, "notes_on_the_results": {"notes": ["By Löwdin's projections, Ru's d orbitals hold 7.54 electrons, and dxy + dx²−y² − (dxz + dyz)/2 − dz² is −0.02, with z along the axis of Vzz. These counts move charge from anions to cations, so they compare only between sites with like neighbours, and to about 0.03 electron. A positive imbalance makes Vzz more positive, but uneven p orbitals, which aren't counted, often outweigh it."]}, "run_times": {"this_property": ["r²SCAN single point with electric field gradients, 2 runs (12 atoms): 25 s (224 k-points) and 41 s (490 k-points) on 16 vCPUs (AMD EPYC).", "r²SCAN single point (12 atoms, 224 k-points): 35 s on 16 vCPUs (Intel Xeon).", "Together these used 27 vCPU-minutes."]}}